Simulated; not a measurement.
{"formula": "Ca2IrAu3Ga4", "space_group": "P-4m2", "property": "orbital make-up of the electronic states", "method": {"name": "r²SCAN, with Löwdin's projections of the states", "program": "our DFT code", "known_error": "In our tests on 61 crystals, our DFT code and VASP agreed within 0.05 eV on a centre and 1 point on a share nine times in ten, but another choice of orbitals often changes a share by 10 to 60% of itself, and typically moves a centre by 0.1 eV, or by 0.3 for an early metal's d and 0.7 for a metal's p."}, "notes": ["Our DFT code projects the states on free atoms' orbitals, made orthogonal by Löwdin's method, and our own script averages over energy, so counts and shares are approximate.", "A shell's centre is the mean energy of the middle 80% of its filled states, over all its element's atoms, and its marks are the means around their 10% and 90% points. Its count includes its share of the bonds, so a formally empty shell has one too.", "Energies are from the Fermi level, and states are counted down to −12 eV, or −17 for Ga 4s and Ga 4p. A shell may have gaps between its marks, so its centre is a mean and needn't be a level. Weight in a distant band can pull a mark far out, and the centre too.", "Densities of states are of both spins, and are converged to about 5%, except beside narrow peaks and in dips. Those at the Fermi level are averaged over about 0.1 eV, so beside a steep edge they take in its tail.", "The rest of the states lies in shells that aren't named, such as most elements' outer s, or in no orbital, as between the atoms. Most metals' empty p shells aren't projected on, so their neighbours' counts and shares take in part of that weight.", "The empty d shell of Ca is projected on for the shares, and not for the counts.", "The d shell of Ca is wide enough to take in part of the neighbours' states, so its weight at the Fermi level can be too high.", "These states are calculated without spin–orbit coupling, which would split Au 5d and Ir 5d."], "structure": {"cell": {"a": 4.153, "c": 11.213}, "sites": [["Ca", "2g", 0, 0.5, 0.2463], ["Ir", "1a", 0, 0, 0], ["Au", "1b", 0.5, 0.5, 0], ["Au", "2g", 0, 0.5, 0.6445], ["Ga", "1c", 0.5, 0.5, 0.5], ["Ga", "1d", 0, 0, 0.5], ["Ga", "2g", 0, 0.5, 0.8702]], "relaxed_in": "r²SCAN", "starting_structure": "a calculated one from the Alexandria database"}, "values": {"filled_shells": {"Ir 5d": {"electrons_per_atom": 8.2, "centre_eV": -2.63, "lower_mark_eV": -5.1, "upper_mark_eV": -1.3}, "Au 5d": {"electrons_per_atom": 9.6, "centre_eV": -5.41, "lower_mark_eV": -6.5, "upper_mark_eV": -3.9}, "Ga 4s": {"electrons_per_atom": 1.3, "centre_eV": -6.68, "lower_mark_eV": -9.5, "upper_mark_eV": -1.7}, "Ga 4p": {"electrons_per_atom": 2.5, "centre_eV": -3.38, "lower_mark_eV": -7.2, "upper_mark_eV": -0.5}}, "states_at_the_fermi_level_per_eV_per_atom": 0.32, "mean_states_per_eV_per_atom_in_ranges_from_the_fermi_level": {"−1.5 to 0 eV": 0.38, "−0.3 to 0 eV": 0.37, "0 to 0.3 eV": 0.33, "0 to 1.5 eV": 0.4}, "shares_at_the_fermi_level_percent": {"Ga 4p": 48, "Ca 3d": 19, "Ir 5d": 10, "Au 5d": 8, "Ga 4s": 5, "the rest": 10}, "states_at_the_fermi_level_per_eV_per_atom_of_its_element": {"Ca 3d": 0.31, "Ir 5d": 0.34, "Au 5d": 0.083, "Ga 4s": 0.04, "Ga 4p": 0.39}}, "ground_state": {"method": "r²SCAN", "program": "our DFT code", "energy_above_hull_meV_per_atom": 40, "magnetic_order": "none"}, "notes_on_the_results": {"notes": ["Within 1.5 eV of the Fermi level the density of states, per eV and atom and averaged over about 0.1 eV, is highest (0.44) at +0.85 eV. Within 1.5 eV of the Fermi level it is lowest (0.32) at the Fermi level."]}, "run_times": {"this_property": ["Our DFT code, r²SCAN single point with density of states, 2 runs (10 atoms, 324 k-points, 1,536-point k-mesh for the density of states): 56 to 76 s each on 16 vCPUs (Intel Xeon).", "Of these, the runs added for the analysis of the shells (methods run: r²SCAN) used 15 vCPU-minutes.", "Of these, the runs added for the analysis of the Fermi level (methods run: r²SCAN) used 20 vCPU-minutes.", "A calculation may also rest on runs that weren't added for it."]}}